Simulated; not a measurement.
{"material": "amorphous Sr₀.₆Ti₀.₄O₁.₄ on 4H-SiC", "family": "amorphous insulators on GaN and silicon carbide", "design": {"channel": "4H-SiC", "host": "Sr", "guest": "Ti", "share": 0.4, "nitrogen": 0}, "what": "one periodic stack of amorphous Sr₀.₆Ti₀.₄O₁.₄ and 4H-SiC(0001), with two interfaces", "formula": "Sr24Ti16C120H24O68Si120", "method": "Quenched from the melt with the learned potential PET-MAD, and partly relaxed in r²SCAN with the channel's inner planes held. The barriers use this stack's line-up, HSE06 edges for the channel, and dielectric-dependent PBE0 edges for the vibrating glass. The channel is two mirrored halves, whose backs are capped with hydrogen and face each other across a gap.", "check_against_measurements": {"summary": "Barriers for holes were compared with 18 photoemission values from three groups, mostly of simple oxides on GaN. A change of insulator within one group's values was 0.63 eV off, against 1.03 eV for predicting no change, but among the metal oxides alone it was hardly better than predicting no change. Barriers for electrons failed the same check (1.6 eV off, no better than no change), and oxynitrides, the interface's own dipole and the other properties are unchecked.", "properties": {"barrier for holes": {"bar": "missed, with an error in a change of 0.63 eV, where 0.5 was allowed and predicting no change gives 1.03", "least_change_taken_as_resolved": "0.65 eV"}}, "failed": {"barrier for electrons": "an error in a change of 1.63 eV, against a bar of 0.50 and 1.60 for predicting no change"}}, "known_limit": "Against 12 measured cases on GaN and SiC, ten of this method's conduction edges were within about 0.8 eV, as often high as low. MgO's was about 3 eV too low, and that of an oxide of Al and Ti 1.5 eV too high. So a change in the barrier for electrons between insulators was no better than predicting none.", "caveats": ["By our own rule, a cell is partly crystallised if its cations' strongest Bragg peak is over half a perfect crystal's. Glassy ones have 0.15 to 0.4 of it, and some lie between.", "The hybrid's gaps of these glasses can miss those of real films by about 2 eV either way. Silica's is 9.9 eV against a measured 8.9 (Afanas'ev and Stesmans, 2000), and MgO's barriers on GaN are 2.3 eV for holes and 0.1 for electrons, against a measured 1.2 and 2.8 (Supardan and colleagues, 2019)."], "quench_ps": 13.8, "partly_crystallised": false, "strongest_bragg_peak_of_the_cations": 0.253, "barriers_ev": {"electrons": 0.298, "holes": 2.402}, "r2scan_gap_at_one_k_point_ev": 1.89, "largest_force_left_ev_angstrom": 0.031, "structure_from_learned_potential": {"lattice_angstrom": [[9.228, 5.328, 0.0], [-9.228, 5.328, 0.0], [0.0, 0.0, 46.848]], "sites_fractional": [["Si", 0.0061, 0.5015, 0.5833], ["Si", 0.1681, 0.8312, 0.5845], ["Si", 0.9974, 0.9973, 0.5849], ["Si", 0.169, 0.3358, 0.585], ["Si", 0.3353, 0.6651, 0.5852], ["Si", 0.3304, 0.1616, 0.5852], ["Si", 0.4972, 0.496, 0.5851], ["Si", 0.6676, 0.8316, 0.5847], ["Si", 0.4968, 0.9987, 0.5871], ["Si", 0.6578, 0.3276, 0.5842], ["Si", 0.8324, 0.6616, 0.5845], ["Si", 0.8336, 0.1686, 0.5872], ["C", 0.1712, 0.6682, 0.5706], ["C", 0.3322, 0.9981, 0.5714], ["C", 0.1646, 0.1647, 0.5725], ["C", 0.3347, 0.5003, 0.5711], ["C", 0.5011, 0.8331, 0.5726], ["C", 0.4943, 0.3301, 0.5709], ["C", 0.6657, 0.6632, 0.5718], ["C", 0.8326, 0.0002, 0.5721], ["C", 0.665, 0.1641, 0.5724], ["C", 0.8321, 0.4956, 0.572], ["C", 0.9994, 0.8308, 0.5719], ["C", 0.0008, 0.332, 0.5716], ["Si", 0.1681, 0.6673, 0.5308], ["Si", 0.3335, 0.9999, 0.5314], ["Si", 0.1662, 0.1663, 0.5316], ["Si", 0.3335, 0.5002, 0.5311], ["Si", 0.5001, 0.8336, 0.5318], ["Si", 0.4985, 0.3325, 0.531], ["Si", 0.6662, 0.666, 0.5313], ["Si", 0.8331, 0.0004, 0.5316], ["Si", 0.6663, 0.1658, 0.5319], ["Si", 0.8329, 0.499, 0.5313], ["Si", 1.0, 0.8331, 0.5313], ["Si", 0.9999, 0.3327, 0.5314], ["C", 0.1667, 0.5, 0.5179], ["C", 0.3333, 0.8333, 0.5179], ["C", 0.1667, 1.0, 0.5179], ["C", 0.3333, 0.3333, 0.5179], ["C", 0.5, 0.6667, 0.5179], ["C", 0.5, 0.1667, 0.5179], ["C", 0.6667, 0.5, 0.5179], ["C", 0.8333, 0.8333, 0.5179], ["C", 0.6667, 1.0, 0.5179], ["C", 0.8333, 0.3333, 0.5179], ["C", 0.0, 0.6667, 0.5179], ["C", 0.0, 0.1667, 0.5179], ["Si", 0.1667, 0.5, 0.4775], ["Si", 0.3333, 0.8333, 0.4775], ["Si", 0.1667, 1.0, 0.4775], ["Si", 0.3333, 0.3333, 0.4775], ["Si", 0.5, 0.6667, 0.4775], ["Si", 0.5, 0.1667, 0.4775], ["Si", 0.6667, 0.5, 0.4775], ["Si", 0.8333, 0.8333, 0.4775], ["Si", 0.6667, 1.0, 0.4775], ["Si", 0.8333, 0.3333, 0.4775], ["Si", 0.0, 0.6667, 0.4775], ["Si", 0.0, 0.1667, 0.4775], ["C", 0.1667, 0.6667, 0.464], ["C", 0.3333, 0.0, 0.464], ["C", 0.1667, 0.1667, 0.464], ["C", 0.3333, 0.5, 0.464], ["C", 0.5, 0.8333, 0.464], ["C", 0.5, 0.3333, 0.464], ["C", 0.6667, 0.6667, 0.464], ["C", 0.8333, 0.0, 0.464], ["C", 0.6667, 0.1667, 0.464], ["C", 0.8333, 0.5, 0.464], ["C", 0.0, 0.8333, 0.464], ["C", 0.0, 0.3333, 0.464], ["Si", 0.1667, 0.6667, 0.4237], ["Si", 0.3333, 0.0, 0.4237], ["Si", 0.1667, 0.1667, 0.4237], ["Si", 0.3333, 0.5, 0.4237], ["Si", 0.5, 0.8333, 0.4237], ["Si", 0.5, 0.3333, 0.4237], ["Si", 0.6667, 0.6667, 0.4237], ["Si", 0.8333, 0.0, 0.4237], ["Si", 0.6667, 0.1667, 0.4237], ["Si", 0.8333, 0.5, 0.4237], ["Si", 0.0, 0.8333, 0.4237], ["Si", 0.0, 0.3333, 0.4237], ["C", 1.0, 0.5, 0.4104], ["C", 0.1667, 0.8333, 0.4104], ["C", 0.0, 0.0, 0.4104], ["C", 0.1667, 0.3333, 0.4104], ["C", 0.3333, 0.6667, 0.4104], ["C", 0.3333, 0.1667, 0.4104], ["C", 0.5, 0.5, 0.4104], ["C", 0.6667, 0.8333, 0.4104], ["C", 0.5, 1.0, 0.4104], ["C", 0.6667, 0.3333, 0.4104], ["C", 0.8333, 0.6667, 0.4104], ["C", 0.8333, 0.1667, 0.4104], ["Si", 1.0, 0.5, 0.37], ["Si", 0.1667, 0.8333, 0.37], ["Si", 0.0, 0.0, 0.37], ["Si", 0.1667, 0.3333, 0.37], ["Si", 0.3333, 0.6667, 0.37], ["Si", 0.3333, 0.1667, 0.37], ["Si", 0.5, 0.5, 0.37], ["Si", 0.6667, 0.8333, 0.37], ["Si", 0.5, 1.0, 0.37], ["Si", 0.6667, 0.3333, 0.37], ["Si", 0.8333, 0.6667, 0.37], ["Si", 0.8333, 0.1667, 0.37], ["C", 0.1667, 0.6667, 0.3565], ["C", 0.3333, 0.0, 0.3565], ["C", 0.1667, 0.1667, 0.3565], ["C", 0.3333, 0.5, 0.3565], ["C", 0.5, 0.8333, 0.3565], ["C", 0.5, 0.3333, 0.3565], ["C", 0.6667, 0.6667, 0.3565], ["C", 0.8333, 0.0, 0.3565], ["C", 0.6667, 0.1667, 0.3565], ["C", 0.8333, 0.5, 0.3565], ["C", 0.0, 0.8333, 0.3565], ["C", 0.0, 0.3333, 0.3565], ["H", 0.1667, 0.6667, 0.3337], ["H", 0.3333, 0.0, 0.3337], ["H", 0.1667, 0.1667, 0.3337], ["H", 0.3333, 0.5, 0.3337], ["H", 0.5, 0.8333, 0.3337], ["H", 0.5, 0.3333, 0.3337], ["H", 0.6667, 0.6667, 0.3337], ["H", 0.8333, 0.0, 0.3337], ["H", 0.6667, 0.1667, 0.3337], ["H", 0.8333, 0.5, 0.3337], ["H", 0.0, 0.8333, 0.3337], ["H", 0.0, 0.3333, 0.3337], ["Si", 0.0014, 0.5055, 0.9995], ["Si", 0.1676, 0.8363, 0.9999], ["Si", 0.9967, 0.0026, 0.9996], ["Si", 0.1683, 0.3341, 0.9984], ["Si", 0.3351, 0.671, 0.9988], ["Si", 0.3339, 0.1691, 0.0009], ["Si", 0.4978, 0.5026, 0.9972], ["Si", 0.6672, 0.8386, 0.9999], ["Si", 0.4978, 0.0026, 0.0012], ["Si", 0.6639, 0.3358, 0.9997], ["Si", 0.8332, 0.6668, 0.9995], ["Si", 0.8299, 0.1699, 0.0011], ["C", 0.1676, 0.6703, 0.0132], ["C", 0.3315, 0.0012, 0.0139], ["C", 0.1654, 0.1664, 0.013], ["C", 0.3331, 0.5026, 0.0126], ["C", 0.5006, 0.8371, 0.0133], ["C", 0.4995, 0.3372, 0.0131], ["C", 0.667, 0.6694, 0.0121], ["C", 0.8329, 0.0038, 0.0139], ["C", 0.664, 0.17, 0.0138], ["C", 0.8319, 0.5005, 0.0129], ["C", 0.9991, 0.8355, 0.0125], ["C", 0.0005, 0.3366, 0.0124], ["Si", 0.167, 0.6671, 0.0535], ["Si", 0.3328, 0.9998, 0.0541], ["Si", 0.1664, 0.1667, 0.0535], ["Si", 0.3334, 0.5004, 0.0529], ["Si", 0.5, 0.8336, 0.0537], ["Si", 0.5, 0.3345, 0.0535], ["Si", 0.6664, 0.6668, 0.053], ["Si", 0.8334, 0.0005, 0.0539], ["Si", 0.6661, 0.1674, 0.0541], ["Si", 0.8328, 0.4999, 0.0536], ["Si", 0.9997, 0.8337, 0.0535], ["Si", 0.0007, 0.3343, 0.0533], ["C", 0.1667, 0.5, 0.0671], ["C", 0.3333, 0.8333, 0.0671], ["C", 0.1667, 1.0, 0.0671], ["C", 0.3333, 0.3333, 0.0671], ["C", 0.5, 0.6667, 0.0671], ["C", 0.5, 0.1667, 0.0671], ["C", 0.6667, 0.5, 0.0671], ["C", 0.8333, 0.8333, 0.0671], ["C", 0.6667, 1.0, 0.0671], ["C", 0.8333, 0.3333, 0.0671], ["C", 0.0, 0.6667, 0.0671], ["C", 0.0, 0.1667, 0.0671], ["Si", 0.1667, 0.5, 0.1075], ["Si", 0.3333, 0.8333, 0.1075], ["Si", 0.1667, 1.0, 0.1075], ["Si", 0.3333, 0.3333, 0.1075], ["Si", 0.5, 0.6667, 0.1075], ["Si", 0.5, 0.1667, 0.1075], ["Si", 0.6667, 0.5, 0.1075], ["Si", 0.8333, 0.8333, 0.1075], ["Si", 0.6667, 1.0, 0.1075], ["Si", 0.8333, 0.3333, 0.1075], ["Si", 0.0, 0.6667, 0.1075], ["Si", 0.0, 0.1667, 0.1075], ["C", 0.1667, 0.6667, 0.121], ["C", 0.3333, 0.0, 0.121], ["C", 0.1667, 0.1667, 0.121], ["C", 0.3333, 0.5, 0.121], ["C", 0.5, 0.8333, 0.121], ["C", 0.5, 0.3333, 0.121], ["C", 0.6667, 0.6667, 0.121], ["C", 0.8333, 0.0, 0.121], ["C", 0.6667, 0.1667, 0.121], ["C", 0.8333, 0.5, 0.121], ["C", 0.0, 0.8333, 0.121], ["C", 0.0, 0.3333, 0.121], ["Si", 0.1667, 0.6667, 0.1612], ["Si", 0.3333, 0.0, 0.1612], ["Si", 0.1667, 0.1667, 0.1612], ["Si", 0.3333, 0.5, 0.1612], ["Si", 0.5, 0.8333, 0.1612], ["Si", 0.5, 0.3333, 0.1612], ["Si", 0.6667, 0.6667, 0.1612], ["Si", 0.8333, 0.0, 0.1612], ["Si", 0.6667, 0.1667, 0.1612], ["Si", 0.8333, 0.5, 0.1612], ["Si", 0.0, 0.8333, 0.1612], ["Si", 0.0, 0.3333, 0.1612], ["C", 1.0, 0.5, 0.1746], ["C", 0.1667, 0.8333, 0.1746], ["C", 0.0, 0.0, 0.1746], ["C", 0.1667, 0.3333, 0.1746], ["C", 0.3333, 0.6667, 0.1746], ["C", 0.3333, 0.1667, 0.1746], ["C", 0.5, 0.5, 0.1746], ["C", 0.6667, 0.8333, 0.1746], ["C", 0.5, 1.0, 0.1746], ["C", 0.6667, 0.3333, 0.1746], ["C", 0.8333, 0.6667, 0.1746], ["C", 0.8333, 0.1667, 0.1746], ["Si", 1.0, 0.5, 0.215], ["Si", 0.1667, 0.8333, 0.215], ["Si", 0.0, 0.0, 0.215], ["Si", 0.1667, 0.3333, 0.215], ["Si", 0.3333, 0.6667, 0.215], ["Si", 0.3333, 0.1667, 0.215], ["Si", 0.5, 0.5, 0.215], ["Si", 0.6667, 0.8333, 0.215], ["Si", 0.5, 1.0, 0.215], ["Si", 0.6667, 0.3333, 0.215], ["Si", 0.8333, 0.6667, 0.215], ["Si", 0.8333, 0.1667, 0.215], ["C", 0.1667, 0.6667, 0.2284], ["C", 0.3333, 0.0, 0.2284], ["C", 0.1667, 0.1667, 0.2284], ["C", 0.3333, 0.5, 0.2284], ["C", 0.5, 0.8333, 0.2284], ["C", 0.5, 0.3333, 0.2284], ["C", 0.6667, 0.6667, 0.2284], ["C", 0.8333, 0.0, 0.2284], ["C", 0.6667, 0.1667, 0.2284], ["C", 0.8333, 0.5, 0.2284], ["C", 0.0, 0.8333, 0.2284], ["C", 0.0, 0.3333, 0.2284], ["H", 0.1667, 0.6667, 0.2513], ["H", 0.3333, 0.0, 0.2513], ["H", 0.1667, 0.1667, 0.2513], ["H", 0.3333, 0.5, 0.2513], ["H", 0.5, 0.8333, 0.2513], ["H", 0.5, 0.3333, 0.2513], ["H", 0.6667, 0.6667, 0.2513], ["H", 0.8333, 0.0, 0.2513], ["H", 0.6667, 0.1667, 0.2513], ["H", 0.8333, 0.5, 0.2513], ["H", 0.0, 0.8333, 0.2513], ["H", 0.0, 0.3333, 0.2513], ["O", 0.426, 0.2196, 0.8539], ["O", 0.9624, 0.1933, 0.9201], ["Ti", 0.5897, 0.376, 0.8348], ["Sr", 0.791, 0.4342, 0.7712], ["Ti", 0.2758, 0.5562, 0.7054], ["Ti", 0.9542, 0.3024, 0.7169], ["O", 0.3061, 0.6612, 0.8294], ["O", 0.4857, 0.485, 0.6205], ["Sr", 0.1966, 0.0792, 0.8289], ["Sr", 0.8418, 0.1087, 0.8743], ["Ti", 0.4952, 0.3166, 0.6472], ["O", 0.0855, 0.4995, 0.7196], ["O", 0.3428, 0.686, 0.9645], ["O", 0.0658, 0.0773, 0.8747], ["O", 0.6328, 0.7281, 0.7437], ["O", 0.9632, 0.8141, 0.9151], ["O", 0.0486, 0.6128, 0.9139], ["O", 0.3366, 0.6552, 0.6208], ["O", 0.4768, 0.9765, 0.8652], ["Sr", 0.8603, 0.9331, 0.7217], ["Sr", 0.2429, 0.426, 0.8445], ["O", 0.5027, 0.8766, 0.7758], ["O", 0.0139, 0.6313, 0.6673], ["Sr", 0.6115, 0.1898, 0.7116], ["Sr", 0.1759, 0.6965, 0.8681], ["Sr", 0.8321, 0.3945, 0.6489], ["O", 0.843, 0.1794, 0.6215], ["O", 0.5029, 0.5062, 0.963], ["O", 0.329, 0.4512, 0.7255], ["O", 0.811, 0.1622, 0.9661], ["O", 0.3468, 0.1658, 0.9659], ["O", 0.0053, 0.396, 0.8623], ["Sr", 0.127, 0.7699, 0.7081], ["Ti", 0.8467, 0.0398, 0.9433], ["Sr", 0.8493, 0.351, 0.9282], ["O", 0.1856, 0.3504, 0.6196], ["O", 0.3457, 0.3479, 0.6655], ["O", 0.2974, 0.8274, 0.6669], ["Sr", 0.0242, 0.1878, 0.6548], ["Sr", 0.2031, 0.5052, 0.9324], ["O", 0.4887, 0.0144, 0.9658], ["O", 0.6767, 0.8565, 0.965], ["O", 0.1635, 0.8367, 0.9641], ["O", 0.1718, 0.8254, 0.6198], ["O", 0.3727, 0.647, 0.8941], ["Ti", 0.2903, 0.9902, 0.649], ["Ti", 0.0151, 0.7092, 0.9416], ["O", 0.6196, 0.1444, 0.9153], ["O", 0.5508, 0.2906, 0.8003], ["Sr", 0.554, 0.8879, 0.6592], ["O", 0.9718, 0.9517, 0.7899], ["O", 0.6302, 0.962, 0.7152], ["O", 0.0343, 0.1873, 0.7127], ["Ti", 0.5302, 0.8236, 0.7415], ["Ti", 0.5169, 0.1488, 0.8805], ["O", 0.7993, 0.824, 0.6747], ["Sr", 0.1783, 0.1503, 0.9294], ["O", 0.5476, 0.3493, 0.7365], ["O", 0.0032, 0.522, 0.9646], ["O", 0.157, 0.9882, 0.671], ["Ti", 0.8788, 0.3669, 0.8337], ["Ti", 0.3387, 0.4985, 0.6459], ["Ti", 0.1561, 0.6607, 0.6454], ["O", 0.2442, 0.9347, 0.7919], ["Sr", 0.2727, 0.1934, 0.7096], ["O", 0.446, 0.1436, 0.6695], ["O", 0.3387, 0.7262, 0.7264], ["O", 0.7966, 0.49, 0.8249], ["Ti", 0.9606, 0.8832, 0.8781], ["Ti", 0.4998, 0.1666, 0.9446], ["O", 0.3924, 0.1488, 0.9112], ["O", 0.6805, 0.8259, 0.6203], ["O", 0.0304, 0.5227, 0.6175], ["O", 0.7365, 0.9276, 0.9133], ["Sr", 0.9671, 0.1949, 0.7867], ["O", 0.112, 0.9612, 0.7345], ["O", 0.1708, 0.3229, 0.9643], ["O", 0.638, 0.4179, 0.671], ["O", 0.5508, 0.5249, 0.8301], ["O", 0.3285, 0.1505, 0.6204], ["O", 0.9808, 0.0044, 0.964], ["O", 0.994, 0.4315, 0.8019], ["Sr", 0.4317, 0.4162, 0.7753], ["O", 0.4816, 0.9923, 0.6213], ["O", 0.832, 0.2549, 0.7469], ["O", 0.8453, 0.6608, 0.9639], ["Sr", 0.5268, 0.7559, 0.8554], ["O", 0.7902, 0.1715, 0.8242], ["Ti", 0.0836, 0.8935, 0.771], ["Sr", 0.4881, 0.8593, 0.9282], ["Sr", 0.2139, 0.674, 0.7849], ["O", 0.7905, 0.8381, 0.8604], ["O", 0.8297, 0.663, 0.62], ["Sr", 0.5108, 0.0426, 0.8101], ["O", 0.6538, 0.3242, 0.9636], ["O", 0.6869, 0.2964, 0.8637], ["O", 0.6304, 0.3248, 0.6185], ["O", 0.0415, 0.822, 0.8518], ["O", 0.8394, 0.2514, 0.6864], ["O", 0.9855, 0.6968, 0.7669], ["O", 0.9819, 0.9831, 0.6207], ["Sr", 0.5876, 0.5524, 0.7047], ["Sr", 0.8228, 0.7255, 0.8183], ["O", 0.4402, 0.6311, 0.6764], ["Ti", 0.8326, 0.8167, 0.638], ["Sr", 0.6741, 0.6755, 0.9325], ["O", 0.1768, 0.4931, 0.6662], ["O", 0.2116, 0.2859, 0.8029]]}, "structure_after_r2scan": {"lattice_angstrom": [[9.228, 5.328, 0.0], [-9.228, 5.328, 0.0], [0.0, 0.0, 46.848]], "sites_fractional": [["Si", 0.0064, 0.501, 0.5835], ["Si", 0.168, 0.8302, 0.5846], ["Si", 0.9976, 0.997, 0.5847], ["Si", 0.1694, 0.3354, 0.5849], ["Si", 0.3359, 0.6645, 0.5853], ["Si", 0.3306, 0.1605, 0.5852], ["Si", 0.4979, 0.4954, 0.5848], ["Si", 0.6683, 0.8312, 0.5845], ["Si", 0.497, 0.998, 0.5872], ["Si", 0.6582, 0.327, 0.5841], ["Si", 0.8327, 0.6612, 0.5844], ["Si", 0.8332, 0.168, 0.587], ["C", 0.1712, 0.6674, 0.5708], ["C", 0.3322, 0.9971, 0.5715], ["C", 0.1651, 0.1643, 0.5726], ["C", 0.3351, 0.4998, 0.5711], ["C", 0.5015, 0.8326, 0.5728], ["C", 0.4947, 0.3294, 0.571], ["C", 0.6661, 0.6629, 0.5718], ["C", 0.8329, 1.0, 0.572], ["C", 0.6648, 0.1635, 0.5724], ["C", 0.8325, 0.4951, 0.5722], ["C", 0.9998, 0.8305, 0.572], ["C", 0.0009, 0.3317, 0.5716], ["Si", 0.1682, 0.6671, 0.5309], ["Si", 0.3334, 0.9996, 0.5314], ["Si", 0.1662, 0.1661, 0.5316], ["Si", 0.3337, 0.5002, 0.5311], ["Si", 0.5002, 0.8334, 0.5318], ["Si", 0.4984, 0.3323, 0.531], ["Si", 0.6662, 0.6658, 0.5313], ["Si", 0.8331, 0.0005, 0.5315], ["Si", 0.6662, 0.1656, 0.5319], ["Si", 0.833, 0.4988, 0.5313], ["Si", 0.0001, 0.833, 0.5313], ["Si", 0.9999, 0.3326, 0.5314], ["C", 0.1667, 0.5, 0.5179], ["C", 0.3333, 0.8333, 0.5179], ["C", 0.1667, 1.0, 0.5179], ["C", 0.3333, 0.3333, 0.5179], ["C", 0.5, 0.6667, 0.5179], ["C", 0.5, 0.1667, 0.5179], ["C", 0.6667, 0.5, 0.5179], ["C", 0.8333, 0.8333, 0.5179], ["C", 0.6667, 1.0, 0.5179], ["C", 0.8333, 0.3333, 0.5179], ["C", 0.0, 0.6667, 0.5179], ["C", 0.0, 0.1667, 0.5179], ["Si", 0.1667, 0.5, 0.4775], ["Si", 0.3333, 0.8333, 0.4775], ["Si", 0.1667, 1.0, 0.4775], ["Si", 0.3333, 0.3333, 0.4775], ["Si", 0.5, 0.6667, 0.4775], ["Si", 0.5, 0.1667, 0.4775], ["Si", 0.6667, 0.5, 0.4775], ["Si", 0.8333, 0.8333, 0.4775], ["Si", 0.6667, 1.0, 0.4775], ["Si", 0.8333, 0.3333, 0.4775], ["Si", 0.0, 0.6667, 0.4775], ["Si", 0.0, 0.1667, 0.4775], ["C", 0.1667, 0.6667, 0.464], ["C", 0.3333, 0.0, 0.464], ["C", 0.1667, 0.1667, 0.464], ["C", 0.3333, 0.5, 0.464], ["C", 0.5, 0.8333, 0.464], ["C", 0.5, 0.3333, 0.464], ["C", 0.6667, 0.6667, 0.464], ["C", 0.8333, 0.0, 0.464], ["C", 0.6667, 0.1667, 0.464], ["C", 0.8333, 0.5, 0.464], ["C", 0.0, 0.8333, 0.464], ["C", 0.0, 0.3333, 0.464], ["Si", 0.1667, 0.6667, 0.4237], ["Si", 0.3333, 0.0, 0.4237], ["Si", 0.1667, 0.1667, 0.4237], ["Si", 0.3333, 0.5, 0.4237], ["Si", 0.5, 0.8333, 0.4237], ["Si", 0.5, 0.3333, 0.4237], ["Si", 0.6667, 0.6667, 0.4237], ["Si", 0.8333, 0.0, 0.4237], ["Si", 0.6667, 0.1667, 0.4237], ["Si", 0.8333, 0.5, 0.4237], ["Si", 0.0, 0.8333, 0.4237], ["Si", 0.0, 0.3333, 0.4237], ["C", 1.0, 0.5, 0.4104], ["C", 0.1667, 0.8333, 0.4104], ["C", 0.0, 0.0, 0.4104], ["C", 0.1667, 0.3333, 0.4104], ["C", 0.3333, 0.6667, 0.4104], ["C", 0.3333, 0.1667, 0.4104], ["C", 0.5, 0.5, 0.4104], ["C", 0.6667, 0.8333, 0.4104], ["C", 0.5, 1.0, 0.4104], ["C", 0.6667, 0.3333, 0.4104], ["C", 0.8333, 0.6667, 0.4104], ["C", 0.8333, 0.1667, 0.4104], ["Si", 1.0, 0.5, 0.37], ["Si", 0.1667, 0.8333, 0.37], ["Si", 0.0, 0.0, 0.37], ["Si", 0.1667, 0.3333, 0.37], ["Si", 0.3333, 0.6667, 0.37], ["Si", 0.3333, 0.1667, 0.37], ["Si", 0.5, 0.5, 0.37], ["Si", 0.6667, 0.8333, 0.37], ["Si", 0.5, 1.0, 0.37], ["Si", 0.6667, 0.3333, 0.37], ["Si", 0.8333, 0.6667, 0.37], ["Si", 0.8333, 0.1667, 0.37], ["C", 0.1667, 0.6667, 0.3565], ["C", 0.3333, 0.0, 0.3565], ["C", 0.1667, 0.1667, 0.3565], ["C", 0.3333, 0.5, 0.3565], ["C", 0.5, 0.8333, 0.3565], ["C", 0.5, 0.3333, 0.3565], ["C", 0.6667, 0.6667, 0.3565], ["C", 0.8333, 0.0, 0.3565], ["C", 0.6667, 0.1667, 0.3565], ["C", 0.8333, 0.5, 0.3565], ["C", 0.0, 0.8333, 0.3565], ["C", 0.0, 0.3333, 0.3565], ["H", 0.1667, 0.6667, 0.3337], ["H", 0.3333, 0.0, 0.3337], ["H", 0.1667, 0.1667, 0.3337], ["H", 0.3333, 0.5, 0.3337], ["H", 0.5, 0.8333, 0.3337], ["H", 0.5, 0.3333, 0.3337], ["H", 0.6667, 0.6667, 0.3337], ["H", 0.8333, 0.0, 0.3337], ["H", 0.6667, 0.1667, 0.3337], ["H", 0.8333, 0.5, 0.3337], ["H", 0.0, 0.8333, 0.3337], ["H", 0.0, 0.3333, 0.3337], ["Si", 0.0013, 0.5042, 0.0001], ["Si", 0.1674, 0.8353, 0.0003], ["Si", 0.9974, 0.0014, 0.9999], ["Si", 0.1685, 0.3329, 0.9987], ["Si", 0.3351, 0.6704, 0.9991], ["Si", 0.3348, 0.1682, 0.0011], ["Si", 0.4979, 0.5018, 0.9973], ["Si", 0.6677, 0.8375, 0.9999], ["Si", 0.4981, 0.0018, 0.0014], ["Si", 0.6651, 0.3351, 0.0002], ["Si", 0.8339, 0.6658, 0.9999], ["Si", 0.8305, 0.1682, 0.0012], ["C", 0.1677, 0.6694, 0.0134], ["C", 0.3318, 0.0003, 0.014], ["C", 0.1662, 0.1656, 0.0131], ["C", 0.3331, 0.5019, 0.0126], ["C", 0.5011, 0.8363, 0.0133], ["C", 0.5002, 0.3367, 0.0131], ["C", 0.6673, 0.6685, 0.012], ["C", 0.8335, 0.0028, 0.0139], ["C", 0.6649, 0.169, 0.0139], ["C", 0.8324, 0.4999, 0.0133], ["C", 0.9994, 0.8348, 0.0127], ["C", 0.0005, 0.3355, 0.0125], ["Si", 0.167, 0.6669, 0.0536], ["Si", 0.3326, 0.9995, 0.0541], ["Si", 0.1665, 0.1664, 0.0535], ["Si", 0.3334, 0.5003, 0.0529], ["Si", 0.5002, 0.8336, 0.0536], ["Si", 0.5001, 0.3345, 0.0535], ["Si", 0.6665, 0.6667, 0.053], ["Si", 0.8334, 0.0003, 0.0539], ["Si", 0.6663, 0.1671, 0.054], ["Si", 0.8327, 0.4996, 0.0537], ["Si", 0.9998, 0.8337, 0.0535], ["Si", 0.0005, 0.3341, 0.0533], ["C", 0.1667, 0.5, 0.0671], ["C", 0.3333, 0.8333, 0.0671], ["C", 0.1667, 1.0, 0.0671], ["C", 0.3333, 0.3333, 0.0671], ["C", 0.5, 0.6667, 0.0671], ["C", 0.5, 0.1667, 0.0671], ["C", 0.6667, 0.5, 0.0671], ["C", 0.8333, 0.8333, 0.0671], ["C", 0.6667, 1.0, 0.0671], ["C", 0.8333, 0.3333, 0.0671], ["C", 0.0, 0.6667, 0.0671], ["C", 0.0, 0.1667, 0.0671], ["Si", 0.1667, 0.5, 0.1075], ["Si", 0.3333, 0.8333, 0.1075], ["Si", 0.1667, 1.0, 0.1075], ["Si", 0.3333, 0.3333, 0.1075], ["Si", 0.5, 0.6667, 0.1075], ["Si", 0.5, 0.1667, 0.1075], ["Si", 0.6667, 0.5, 0.1075], ["Si", 0.8333, 0.8333, 0.1075], ["Si", 0.6667, 1.0, 0.1075], ["Si", 0.8333, 0.3333, 0.1075], ["Si", 0.0, 0.6667, 0.1075], ["Si", 0.0, 0.1667, 0.1075], ["C", 0.1667, 0.6667, 0.121], ["C", 0.3333, 0.0, 0.121], ["C", 0.1667, 0.1667, 0.121], ["C", 0.3333, 0.5, 0.121], ["C", 0.5, 0.8333, 0.121], ["C", 0.5, 0.3333, 0.121], ["C", 0.6667, 0.6667, 0.121], ["C", 0.8333, 0.0, 0.121], ["C", 0.6667, 0.1667, 0.121], ["C", 0.8333, 0.5, 0.121], ["C", 0.0, 0.8333, 0.121], ["C", 0.0, 0.3333, 0.121], ["Si", 0.1667, 0.6667, 0.1612], ["Si", 0.3333, 0.0, 0.1612], ["Si", 0.1667, 0.1667, 0.1612], ["Si", 0.3333, 0.5, 0.1612], ["Si", 0.5, 0.8333, 0.1612], ["Si", 0.5, 0.3333, 0.1612], ["Si", 0.6667, 0.6667, 0.1612], ["Si", 0.8333, 0.0, 0.1612], ["Si", 0.6667, 0.1667, 0.1612], ["Si", 0.8333, 0.5, 0.1612], ["Si", 0.0, 0.8333, 0.1612], ["Si", 0.0, 0.3333, 0.1612], ["C", 1.0, 0.5, 0.1746], ["C", 0.1667, 0.8333, 0.1746], ["C", 0.0, 0.0, 0.1746], ["C", 0.1667, 0.3333, 0.1746], ["C", 0.3333, 0.6667, 0.1746], ["C", 0.3333, 0.1667, 0.1746], ["C", 0.5, 0.5, 0.1746], ["C", 0.6667, 0.8333, 0.1746], ["C", 0.5, 1.0, 0.1746], ["C", 0.6667, 0.3333, 0.1746], ["C", 0.8333, 0.6667, 0.1746], ["C", 0.8333, 0.1667, 0.1746], ["Si", 1.0, 0.5, 0.215], ["Si", 0.1667, 0.8333, 0.215], ["Si", 0.0, 0.0, 0.215], ["Si", 0.1667, 0.3333, 0.215], ["Si", 0.3333, 0.6667, 0.215], ["Si", 0.3333, 0.1667, 0.215], ["Si", 0.5, 0.5, 0.215], ["Si", 0.6667, 0.8333, 0.215], ["Si", 0.5, 1.0, 0.215], ["Si", 0.6667, 0.3333, 0.215], ["Si", 0.8333, 0.6667, 0.215], ["Si", 0.8333, 0.1667, 0.215], ["C", 0.1667, 0.6667, 0.2284], ["C", 0.3333, 0.0, 0.2284], ["C", 0.1667, 0.1667, 0.2284], ["C", 0.3333, 0.5, 0.2284], ["C", 0.5, 0.8333, 0.2284], ["C", 0.5, 0.3333, 0.2284], ["C", 0.6667, 0.6667, 0.2284], ["C", 0.8333, 0.0, 0.2284], ["C", 0.6667, 0.1667, 0.2284], ["C", 0.8333, 0.5, 0.2284], ["C", 0.0, 0.8333, 0.2284], ["C", 0.0, 0.3333, 0.2284], ["H", 0.1667, 0.6667, 0.2513], ["H", 0.3333, 0.0, 0.2513], ["H", 0.1667, 0.1667, 0.2513], ["H", 0.3333, 0.5, 0.2513], ["H", 0.5, 0.8333, 0.2513], ["H", 0.5, 0.3333, 0.2513], ["H", 0.6667, 0.6667, 0.2513], ["H", 0.8333, 0.0, 0.2513], ["H", 0.6667, 0.1667, 0.2513], ["H", 0.8333, 0.5, 0.2513], ["H", 0.0, 0.8333, 0.2513], ["H", 0.0, 0.3333, 0.2513], ["O", 0.4433, 0.2217, 0.8535], ["O", 0.9679, 0.1898, 0.9203], ["Ti", 0.6109, 0.3719, 0.8345], ["Sr", 0.8146, 0.4318, 0.7703], ["Ti", 0.2892, 0.5514, 0.7055], ["Ti", 0.9679, 0.3029, 0.7163], ["O", 0.3352, 0.6715, 0.8291], ["O", 0.4879, 0.4845, 0.6204], ["Sr", 0.211, 0.0737, 0.8306], ["Sr", 0.8677, 0.1068, 0.8741], ["Ti", 0.4948, 0.3141, 0.6467], ["O", 0.1001, 0.4974, 0.7213], ["O", 0.3428, 0.6859, 0.9648], ["O", 0.0804, 0.0669, 0.8768], ["O", 0.6523, 0.7416, 0.7425], ["O", 0.9576, 0.7955, 0.915], ["O", 0.0628, 0.6109, 0.9144], ["O", 0.3379, 0.6547, 0.621], ["O", 0.4899, 0.9785, 0.8661], ["Sr", 0.8753, 0.9368, 0.7201], ["Sr", 0.2779, 0.4362, 0.8438], ["O", 0.5189, 0.8882, 0.7738], ["O", 0.0193, 0.6287, 0.6686], ["Sr", 0.6234, 0.1969, 0.7104], ["Sr", 0.1861, 0.685, 0.8682], ["Sr", 0.8332, 0.3972, 0.6484], ["O", 0.8402, 0.1782, 0.6215], ["O", 0.502, 0.5058, 0.963], ["O", 0.3451, 0.4456, 0.7252], ["O", 0.8141, 0.1591, 0.9661], ["O", 0.3498, 0.1644, 0.9661], ["O", 0.0317, 0.3985, 0.8619], ["Sr", 0.1414, 0.7674, 0.7087], ["Ti", 0.848, 0.0351, 0.9434], ["Sr", 0.8574, 0.3452, 0.9286], ["O", 0.1864, 0.3511, 0.6195], ["O", 0.3445, 0.3431, 0.6646], ["O", 0.3023, 0.8252, 0.6668], ["Sr", 0.0229, 0.1896, 0.6533], ["Sr", 0.2158, 0.5036, 0.9327], ["O", 0.4909, 0.0148, 0.9661], ["O", 0.6785, 0.8549, 0.9649], ["O", 0.1629, 0.8344, 0.9644], ["O", 0.1721, 0.8229, 0.62], ["O", 0.3869, 0.6443, 0.8945], ["Ti", 0.2937, 0.9866, 0.6485], ["Ti", 0.018, 0.6977, 0.9427], ["O", 0.6244, 0.1418, 0.9165], ["O", 0.5737, 0.2841, 0.8003], ["Sr", 0.5558, 0.8841, 0.6583], ["O", 0.9924, 0.9513, 0.7916], ["O", 0.6386, 0.9673, 0.7127], ["O", 0.046, 0.1873, 0.7094], ["Ti", 0.5457, 0.8316, 0.7398], ["Ti", 0.5315, 0.1522, 0.8814], ["O", 0.8021, 0.8222, 0.6745], ["Sr", 0.1822, 0.1474, 0.9301], ["O", 0.6001, 0.3752, 0.7384], ["O", 0.0029, 0.5207, 0.965], ["O", 0.1586, 0.98, 0.671], ["Ti", 0.9045, 0.3678, 0.8333], ["Ti", 0.3412, 0.4962, 0.6454], ["Ti", 0.159, 0.6586, 0.6455], ["O", 0.2623, 0.9366, 0.7926], ["Sr", 0.2743, 0.1863, 0.7064], ["O", 0.4459, 0.1418, 0.6699], ["O", 0.3523, 0.7216, 0.7266], ["O", 0.819, 0.4868, 0.825], ["Ti", 0.9715, 0.8717, 0.8785], ["Ti", 0.5051, 0.1697, 0.9451], ["O", 0.4078, 0.1648, 0.911], ["O", 0.6829, 0.8253, 0.6202], ["O", 0.0317, 0.5214, 0.6179], ["O", 0.7396, 0.9249, 0.9126], ["Sr", 0.9883, 0.1926, 0.787], ["O", 0.1283, 0.9647, 0.7351], ["O", 0.1697, 0.3197, 0.9647], ["O", 0.6365, 0.4125, 0.6713], ["O", 0.5711, 0.5188, 0.8287], ["O", 0.3292, 0.1489, 0.6205], ["O", 0.9824, 0.0018, 0.9641], ["O", 0.0211, 0.4316, 0.8021], ["Sr", 0.4522, 0.4061, 0.7756], ["O", 0.4807, 0.9908, 0.6214], ["O", 0.853, 0.2456, 0.7474], ["O", 0.8477, 0.6594, 0.9645], ["Sr", 0.5484, 0.7728, 0.8583], ["O", 0.813, 0.1724, 0.8248], ["Ti", 0.1021, 0.8952, 0.7715], ["Sr", 0.4938, 0.8599, 0.9293], ["Sr", 0.2366, 0.6779, 0.7845], ["O", 0.8067, 0.8355, 0.8597], ["O", 0.8309, 0.6619, 0.6201], ["Sr", 0.5261, 0.0389, 0.811], ["O", 0.6584, 0.3249, 0.964], ["O", 0.7036, 0.2982, 0.8652], ["O", 0.6308, 0.3227, 0.6186], ["O", 0.0553, 0.8132, 0.8523], ["O", 0.8493, 0.2623, 0.6867], ["O", 0.0071, 0.699, 0.7676], ["O", 0.9827, 0.9829, 0.6206], ["Sr", 0.6051, 0.5584, 0.7049], ["Sr", 0.8402, 0.7208, 0.8182], ["O", 0.4475, 0.6271, 0.6765], ["Ti", 0.8348, 0.8161, 0.6377], ["Sr", 0.6776, 0.6721, 0.9327], ["O", 0.1832, 0.4933, 0.667], ["O", 0.2315, 0.2817, 0.8041]]}, "definitions": "The barrier for holes is the channel's valence edge less the insulator's, and that for electrons is the insulator's conduction edge less the channel's. By our own rule, the glass's valence edge passes over one filled level for every 20 anions, which in oxides usually puts it 0.2 to 0.7 eV under the highest, and with nitrogen can put it further. Its conduction edge passes over up to as many empty levels that are spread over fewer than ten atoms.", "run_times": ["r²SCAN and HSE06 on the channel's crystal (8 atoms): 8 s on 16 vCPUs (Intel Xeon).", "melt, quench and vibrations of the glass with PET-MAD, 6 runs (103 atoms): 1,849 to 2,406 s each on 4 vCPUs (AMD EPYC).", "r²SCAN relaxation of the glass in the DFT code, 6 runs (103 atoms): 170 to 1,278 s each on 16 vCPUs (AMD EPYC, Intel Xeon).", "levels of the glass in the DFT code, once with HSE06 and twice with dielectric-dependent PBE0, 6 runs (103 atoms): 339 to 687 s each on 16 vCPUs (AMD EPYC, Intel Xeon).", "melt and quench of the insulator on the channel with PET-MAD, 10 runs (276 atoms): 1,218 to 10,679 s each on 16 vCPUs (AMD EPYC).", "r²SCAN relaxation of the stack in the DFT code, 10 runs (372 atoms): 248 to 856 s each on 16 vCPUs (AMD EPYC, Intel Xeon)."]}